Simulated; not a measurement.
{"formula": "YFe3(BO3)4", "space_group": "R32", "property": "relaxed structure and formation energy", "method": {"name": "r²SCAN+U (U = 2.5 eV on Fe)", "program": "dft", "known_error": "On oxides and halides with a U in our tests, it missed measured formation enthalpies by 0.03 eV per atom and volumes by 1% on average. Its competing phases and elements may have used any of our builds. Put on one zero, their energies agreed within 0.13 meV per atom in nine of ten, but about one magnetic run in fifty ended in another state."}, "notes": ["A learned potential took the relaxation's first steps, and DFT finished it. No distortion of lower symmetry was looked for, except any that an order of spins or orbitals brings, so the crystal may be unstable against one.", "The hull is built from a list of measured and predicted phases of these elements, in the same method. Most of those were relaxed by a learned potential and then loosely by DFT, which in a few left the potential's cell as it was.", "The energies of the metals with a U, and of O₂, F₂ and Cl₂, each have a shift that is fitted to measured formation enthalpies.", "A label such as B1 counts that element's sites, in the structure's order.", "The relaxed crystal is itself among the listed phases, one from the Materials Project.", "Its gap is called direct or indirect in the zone of the magnetic cell, which is twice as large as the crystal's primitive cell and folds its bands.", "In our tests on oxides, the gap in r²SCAN with a U missed measured ones by 0.5 eV on average, and was about as often too wide as too narrow.", "r²SCAN+U can choose the wrong magnetic order, or give one to a crystal that really has none."], "values": {"formation_energy_eV_per_atom": -2.496, "energy_above_hull_meV_per_atom": 17, "band_gap_eV": 2.69, "gap_is_direct": true, "least_direct_gap_eV": 2.69, "density_g_per_cm3": 4.09, "volume_Å3_per_atom": 9.98, "magnetic_order": "antiferromagnetic", "kind_of_order_is_decided_in_this_method": true, "net_moment_μB_per_formula_unit": 0.0, "dimensions_of_bonding": 3, "is_polar": false, "nearest_neighbours_Å": {"B–O": 1.37, "Fe–O": 1.98, "Y–O": 2.34}, "neighbours": {"Y": "6 O at 2.34 Å [distorted YO₆ trigonal prism; 6 more O at 3.16 Å]", "Fe": "6 O (2 at 1.98, 2 at 2.03 and 2 at 2.04 Å) [FeO₆ octahedron, angles 76 to 102°]", "B1 and B2": "3 O at 1.37 Å", "O1 and O2": "1 B at 1.37 Å and 2 Fe at 2.03 to 2.04 Å", "O3": "1 B at 1.37 Å, 1 Fe at 1.98 Å (B–O–Fe 130°) and 1 Y at 2.34 Å"}, "shortest_distances_of_other_pairs_Å": {"Fe–Fe": 3.2, "Y–Fe": 3.77}, "lowest_mixture_of_other_formulas": [{"formula": "FeBO3", "space_group": "R-3c", "share_of_atoms": 0.75, "formation_energy_eV_per_atom": -2.195, "structure_is_from": "the Materials Project"}, {"formula": "YBO3", "space_group": "Cmcm", "share_of_atoms": 0.25, "formation_energy_eV_per_atom": -3.466, "structure_is_from": "the Materials Project"}], "energy_above_that_mixture_meV_per_atom": 17}, "structure": {"cell": {"a": 9.555, "c": 7.577}, "sites": [["Y", "3a", 0, 0, 0], ["Fe", "9d", 0.5481, 0, 0], ["B", "3b", 0, 0, 0.5], ["B", "9e", 0.4499, 0, 0.5], ["O", "9e", 0.5933, 0, 0.5], ["O", "9e", 0.8561, 0, 0.5], ["O", "18f", 0.0229, 0.2094, 0.1808]], "relaxed_in": "r²SCAN+U (U = 2.5 eV on Fe)", "before_relaxation": {"source": "a calculated one from the Materials Project", "space_group": "R32", "cell": {"a": 9.647, "c": 7.641}, "sites": [["Y", "3a", 0, 0, 0], ["Fe", "9d", 0.5467, 0, 0], ["B", "3b", 0, 0, 0.5], ["B", "9e", 0.4524, 0, 0.5], ["O", "9e", 0.595, 0, 0.5], ["O", "9e", 0.8566, 0, 0.5], ["O", "18f", 0.0201, 0.2073, 0.182]]}}, "notes_on_the_results": {"notes": ["Through its 6 O, Y shares corners with 6 Fe and 6 B. Through its 6 O, Fe shares edges with 2 Fe, and corners with 2 Y and 6 B. Through its 3 O, B1 shares corners with 6 Fe. Through its 3 O, B2 shares corners with 2 Y and 4 Fe.", "The formation energy is relative to hcp Y (ferromagnetic in r²SCAN, unlike the real metal; the moments lower that metal by about 40 meV per Y atom), Fe's fitted energy, α-rhombohedral B and O₂'s fitted energy.", "Another structure of this formula, one from the Materials Project in space group P3_121, lies 1 meV per atom below the crystal, which counts as a tie, and has nearly the same volume.", "Occupations of the d shells' natural orbitals, out of 1 for each spin, with U = 2.5 eV on Fe: Fe, majority 1.00 × 3, 0.99 × 2 and minority 0.24 × 2, 0.08 × 2, 0.06."]}, "run_times": {"relaxation_and_ground_state": ["r²SCAN+U single point, 13 runs: from 8 s (20 atoms, 32 k-points, spin-polarised, light settings) to 65 s (40 atoms, 108 k-points, spin-polarised) on 4 vCPUs, summing to 6.1 min.", "r²SCAN+U single point (20 atoms, 54 k-points, spin-polarised): 3 s on one H100 GPU.", "r²SCAN+U relaxation (20 atoms, 54 k-points, spin-polarised, 6 steps): 46 s on 4 vCPUs (Intel Xeon Platinum 8488C).", "r²SCAN+U relaxation (40 atoms, 3×3×3 k-mesh, spin-polarised, 5 steps): 5 s on one H100 GPU.", "r²SCAN+U single point with band energies (40 atoms, 108 k-points, bands at 43 k-points, spin-polarised): 4 s on one H100 GPU.", "r²SCAN+U single point with band energies (40 atoms, 108 k-points, bands at 28 k-points, spin-polarised): 3.4 min on 4 vCPUs (Intel Xeon 6975P-C).", "Together these used 41 vCPU-minutes and 12 s of an H100."]}}